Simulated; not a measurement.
{"formula": "ScZrCuGa", "space_group": "F-43m", "property": "Bader charges", "method": {"name": "r²SCAN, with Bader's analysis of the density", "program": "our DFT code", "known_error": "In our tests on over 100 crystals, our DFT code's and VASP's mean charges of an element differed by 0.01 e in the median, and by about 0.3 e at most, in perchlorates, where our DFT code's match a calculation with all the electrons."}, "notes": ["A Bader charge is not an oxidation state: in a salt it's usually smaller, and in an alloy it also counts how the atoms share the space.", "Our own script averages the atoms' charges, and gives any maximum of the density on a bond between two like atoms of a non-metal or metalloid to those atoms.", "Electrons between the atoms, as in an electride, count as an atom's unless the density has a maximum there.", "The remaining notes are on the crystal's structure and ground state.", "r²SCAN can give a metal moments that are too large, or that the real one lacks, and can choose the wrong order."], "structure": {"cell": {"a": 6.6}, "sites": [["Sc", "4a", 0, 0, 0], ["Zr", "4b", 0.5, 0.5, 0.5], ["Cu", "4c", 0.25, 0.25, 0.25], ["Ga", "4d", 0.75, 0.75, 0.75]], "relaxed_in": "r²SCAN", "starting_structure": "a calculated one from the Alexandria database"}, "values": {"mean_charges_e": {"Sc": 1.45, "Zr": 1.17, "Cu": -1.11, "Ga": -1.5}, "mean_basin_volumes_Å3": {"Sc": 11.6, "Zr": 16.8, "Cu": 19.8, "Ga": 23.7}}, "ground_state": {"method": "r²SCAN", "program": "our DFT code", "energy_above_hull_meV_per_atom": 87, "magnetic_order": "ferromagnetic"}, "run_times": {"this_property": ["Our DFT code, r²SCAN single point with Bader charges (4 atoms, 14×14×14 k-mesh, spin-polarised): 84 s on 4 vCPUs (Intel Xeon)."]}}